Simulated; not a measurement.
{"formula": "GdPtGe2", "space_group": "Immm", "property": "altermagnetism and spin splitting", "method": {"name": "r²SCAN", "program": "dft", "known_error": "Its classing of a given order agreed with a second analysis for all 137 antiferromagnets in our tests, so it is as sure as the calculated order and structure."}, "notes": ["The values leave out spin–orbit coupling.", "The remaining notes are on the crystal's structure and ground state.", "r²SCAN can choose the wrong magnetic order in a metal."], "caution": "The crystal's structure or ground state is in some doubt; see the notes after the results.", "values": {"is_altermagnet": false, "largest_spin_moment_within_a_sphere_μB": 7.11}, "structure": {"cell": {"a": 4.356, "b": 8.728, "c": 16.454}, "sites": [["Gd", "4g", 0, 0.2392, 0], ["Gd", "4i", 0, 0, 0.2016], ["Pt", "8l", 0, 0.247, 0.3514], ["Ge", "4i", 0, 0, 0.4271], ["Ge", "4j", 0.5, 0, 0.074], ["Ge", "8l", 0, 0.3494, 0.2006]], "relaxed_in": "r²SCAN", "starting_structure": "a calculated one from the Open Quantum Materials Database"}, "ground_state": {"method": "r²SCAN", "program": "dft", "energy_above_hull_meV_per_atom": 0, "magnetic_order": "antiferromagnetic", "kind_of_order_is_decided_in_this_method": false}, "notes_on_the_results": {"notes": ["In the calculated order, spins are opposed in half of the Gd1–Gd2 pairs at 3.92 Å and in all of the Gd1–Gd1 pairs at 4.17 Å. An element's sites are numbered as they come in the structure. The real crystal's pattern can be another.", "It isn't an altermagnet, since a translation takes one spin's atoms to the other's, which makes the two spins' bands the same at every k-point. None of the orders that were searched is one.", "The remaining notes are on the crystal's structure and ground state.", "The magnetic order is undecided, since the lowest states are too close to rank with confidence."]}}